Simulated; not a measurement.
{"material": "Fm-3m TiC(100) on Pm-3m NdHg(100)", "family": "joints between two conductors", "design": {"substrate": "NdHg", "film": "TiC", "fit": 1}, "method": "One abrupt interface between two stoichiometric slabs in vacuum, at 0 K, with the film strained to the substrate. Indices are on the axes of each space group's standard setting. Each crystal was relaxed beforehand in r²SCAN+rVV10 in VASP. The learned potential PET-MAD ranked its faces and endings, and with D3 chose the arrangement, and but for magnetic metals and some other magnets set the film's thinning and inner displacements and each slab's far face, which DFT holds as they are. r²SCAN+rVV10 in our DFT code (PAW, 480 eV, dipole correction) relaxed up to 6 Å on each side of the interface, and the same atoms of each slab alone, for up to three pairs of endings. The values are those of the pair with the highest work of separation less the cost of its two cuts, which is the potential's less what the bare slabs gain in DFT.", "check_against_measurements": {"summary": "The works were compared with published values for 30 pairs. The 6 pairs of solid elements, whose values rest on estimated surface energies, were 0.27 J/m² off (root mean square), but the 24 of a metal on a carbide, nitride or boride, mostly measured as liquid drops and then raised by 28% (the median by which the solid metals' calculated surface energies exceed their liquids' measured surface tensions), were 1.3 J/m² too high on average, and their differences hardly beat predicting none (1.15 against 1.26 J/m²). The work functions of 41 faces, nearly all of elements, were 0.31 eV off, and 0.11 eV too low on average. Works between other compounds, and the distance, are unchecked. About a fifth of the library was added after this comparison: most of its magnets, ordered alloys and semimetals, every crystal of over 24 atoms, and those with Pr, Nd or a noble gas.", "properties": {"work of separation": {"bar": "missed, with an error in a change of 1.18 J/m², against a bar of 0.45 and 1.44 for predicting no change", "least_change_taken_as_resolved": "1.45 J/m²"}, "contact potential": {"bar": "missed, with an error in a change of 0.41 eV, against a bar of 0.30 and 0.82 for predicting no change", "least_change_taken_as_resolved": "0.45 eV"}}}, "warnings": ["The 4f electrons of Nd are held in the core, as for a trivalent atom, by pslibrary's PAW files with an added f projector that was set by agreement with VASP.", "Nothing tests how far the two crystals would react in time, or whether this interface could be grown. Other faces, endings or oxygen contents can give very different values."], "substrate": {"formula": "NdHg", "space_group": "Pm-3m", "lattice_lengths_A": [3.8, 3.8, 3.8], "face": "(100)", "cells_in_the_ending": 1, "outer_planes_before_relaxing": "Nd, Hg at 1.9 Å", "on_the_relaxed_bare_face": "each element's outermost atom lies at a depth of 0.0 Å for Nd and 1.6 Å for Hg", "bare_work_function_eV": 3.19}, "film": {"formula": "TiC", "space_group": "Fm-3m", "lattice_lengths_A": [4.326, 4.326, 4.326], "face": "(100)", "cells_in_the_ending": 1, "outer_planes_before_relaxing": "TiC, TiC at 2.2 Å", "on_the_relaxed_bare_face": "each element's outermost atom lies at a depth of 0.0 Å for C and 0.1 Å for Ti", "note": "The lattice lengths are the unstrained crystal's, and the bare levels the strained film's.", "bare_work_function_eV": 4.6}, "fit": "8 cells of TiC(100) on 5 of NdHg(100), with [010] along [012], in 72.2 Å² and 136 atoms; the film is strained by −1.8% and −1.8% in the plane and +1.0% along its normal", "values": {"work_of_separation_J_per_m2": 2.21, "shortest_distance_across_A": 2.52, "contact_potential_eV": 1.4}, "standard_errors": {}, "definitions": {"work_of_separation_J_per_m2": "The energy to part the interface into two relaxed slabs, with the film still strained.", "shortest_distance_across_A": "The shortest distance between an atom of the substrate and one of the film.", "contact_potential_eV": "The film's work function less the substrate's, on the bare faces that join."}, "search": ["the learned potential PET-MAD, with D3's dispersion, relaxed 32 placings of 2 pairs of endings, and has a work of separation of 2.57 J/m² for this one", "NdHg ends, before relaxing and in one cell of its face, in Nd, Hg at 1.9 Å", "TiC ends, before relaxing and in one cell of its face, in TiC, TiC at 2.2 Å", "the potential has no spin, and was given La in place of Nd"], "other_endings": ["in the same DFT with NdHg ending in Hg, Nd at 1.9 Å, which ranks 0.89 J/m² behind: contact potential +0.37 eV and work of separation 1.42 J/m², with a bare work function of 4.23 eV for NdHg and C–Hg nearest across (its joined cell's furthest atom, of Nd, moved 1.68 Å; less sure, for a rearranged joined cell)"], "bonding": "shortest distance across 2.52 Å (C–Nd, the film's atom first); contacts within 1.17 times their covalent radii and 0.7 Å of both atoms' shortest: C–Nd 11.1 per nm² at 2.52–3.12 Å, Ti–Nd 6.9 per nm² at 2.67–3.19 Å", "structure": {"cell_A": [[3.8, 7.6, 0.0], [-7.6, 3.8, 0.0], [0.0, 0.0, 40.32]], "symbols": "Hg Nd Hg Nd Hg Nd Hg Nd Hg Nd Hg Nd Hg Nd Hg Nd Hg Nd Hg Nd Hg Nd Hg Nd Hg Nd Hg Nd Hg Nd Hg Nd Hg Nd Hg Nd Hg Nd Hg Nd Ti C Ti C Ti C Ti C Ti C Ti C Ti C Ti C Ti C Ti C Ti C Ti C Ti C Ti C Ti C Ti C Ti C Ti C Ti C Ti C Ti C Ti C Ti C Ti C Ti C Ti C Ti C Ti C Ti C Ti C Ti C Ti C Ti C Ti C Ti C Ti C Ti C Ti C Ti C Ti C Ti C Ti C Ti C Ti C Ti C Ti C Ti C Ti C", "substrate_atoms": 40, "positions_from_the_learned_potential_A": [[-1.89, 5.69, 6.53], [-3.79, 3.79, 8.37], [-1.89, 5.7, 10.36], [-3.8, 3.8, 12.39], [-1.9, 5.7, 14.29], [-3.78, 3.81, 16.34], [-1.84, 5.85, 18.36], [-3.69, 4.02, 20.28], [-1.89, 9.49, 6.53], [-3.79, 7.59, 8.37], [-1.89, 9.5, 10.36], [-3.8, 7.6, 12.39], [-1.9, 9.5, 14.29], [-3.82, 7.64, 16.34], [-1.75, 9.42, 18.36], [-4.02, 7.73, 20.29], [-5.69, 5.69, 6.53], [-3.79, 11.39, 8.37], [-5.69, 5.7, 10.36], [0.0, 0.0, 12.39], [-5.7, 5.7, 14.29], [-3.8, 11.36, 16.35], [-5.71, 5.71, 18.29], [-3.59, 11.27, 20.28], [1.91, 5.69, 6.53], [0.01, 3.79, 8.37], [1.91, 5.7, 10.36], [0.0, 3.8, 12.39], [1.9, 5.7, 14.29], [-0.05, 3.79, 16.34], [1.74, 5.76, 18.36], [-0.14, 3.58, 20.29], [-1.89, 1.89, 6.53], [0.01, 7.59, 8.37], [-1.89, 1.9, 10.36], [0.0, 7.6, 12.39], [-1.9, 1.9, 14.29], [-0.0, 7.59, 16.27], [-1.99, 1.75, 18.36], [-0.0, 7.59, 20.55], [-1.91, 8.52, 33.68], [-3.81, 9.47, 33.79], [-3.81, 9.47, 31.57], [-1.91, 8.52, 31.59], [-1.91, 8.52, 29.41], [-3.81, 9.47, 29.42], [-3.81, 9.47, 27.25], [-1.91, 8.52, 27.23], [-1.92, 8.52, 25.13], [-3.81, 9.47, 25.04], [-3.81, 9.48, 23.02], [-1.92, 8.49, 22.72], [-3.81, 4.72, 33.68], [-5.71, 5.67, 33.79], [-5.71, 5.67, 31.57], [-3.81, 4.72, 31.59], [-3.81, 4.72, 29.41], [-5.71, 5.67, 29.42], [-5.71, 5.67, 27.24], [-3.81, 4.72, 27.22], [-3.82, 4.72, 25.08], [-5.71, 5.67, 24.99], [-5.71, 5.68, 22.92], [-3.82, 4.7, 22.76], [-0.96, 5.67, 33.68], [-2.86, 6.62, 33.79], [-2.86, 6.62, 31.57], [-0.96, 5.67, 31.59], [-0.96, 5.67, 29.41], [-2.86, 6.62, 29.42], [-2.87, 6.62, 27.25], [-0.96, 5.67, 27.23], [-0.96, 5.66, 25.13], [-2.85, 6.61, 25.03], [-2.82, 6.59, 22.98], [-0.93, 5.66, 22.72], [1.89, 6.62, 33.68], [-0.01, 7.57, 33.79], [-0.01, 7.57, 31.57], [1.89, 6.62, 31.59], [1.89, 6.62, 29.41], [-0.01, 7.57, 29.42], [-0.01, 7.57, 27.27], [1.89, 6.62, 27.23], [1.9, 6.63, 25.13], [-0.01, 7.57, 25.12], [-0.01, 7.57, 23.16], [1.9, 6.66, 22.72], [-2.86, 1.87, 33.68], [-4.76, 2.82, 33.79], [-4.76, 2.82, 31.57], [-2.86, 1.87, 31.59], [-2.86, 1.87, 29.41], [-4.76, 2.82, 29.42], [-4.77, 2.83, 27.25], [-2.86, 1.87, 27.23], [-2.87, 1.89, 25.13], [-4.77, 2.81, 25.03], [-4.79, 2.78, 22.98], [-2.9, 1.88, 22.73], [-0.01, 2.82, 33.68], [-1.91, 3.77, 33.79], [-1.91, 3.77, 31.57], [-0.01, 2.82, 31.59], [-0.01, 2.82, 29.41], [-1.91, 3.77, 29.42], [-1.91, 3.77, 27.25], [-0.01, 2.82, 27.22], [-0.0, 2.83, 25.08], [-1.91, 3.77, 25.04], [-1.91, 3.77, 23.02], [-0.01, 2.84, 22.76], [-4.76, 7.57, 33.68], [0.94, 4.72, 33.79], [0.94, 4.72, 31.57], [-4.76, 7.57, 31.59], [-4.76, 7.57, 29.41], [0.94, 4.72, 29.42], [0.95, 4.72, 27.25], [-4.76, 7.57, 27.22], [-4.76, 7.56, 25.07], [0.95, 4.73, 25.03], [0.97, 4.77, 22.98], [-4.74, 7.57, 22.76], [-6.66, 3.77, 33.68], [-0.96, 0.92, 33.79], [-0.96, 0.92, 31.57], [-6.66, 3.77, 31.59], [-6.66, 3.77, 29.41], [-0.96, 0.92, 29.42], [-0.95, 0.93, 27.25], [-6.66, 3.77, 27.22], [-6.66, 3.78, 25.08], [-0.97, 0.93, 25.03], [-1.0, 0.96, 22.98], [-6.68, 3.78, 22.76]], "relaxed_positions_A": [[-1.89, 5.69, 6.53], [-3.79, 3.79, 8.37], [-1.89, 5.7, 10.36], [-3.8, 3.8, 12.39], [-1.9, 5.7, 14.29], [-3.79, 3.81, 16.22], [-1.8, 5.86, 18.14], [-3.65, 4.07, 19.96], [-1.89, 9.49, 6.53], [-3.79, 7.59, 8.37], [-1.89, 9.5, 10.36], [-3.8, 7.6, 12.39], [-1.9, 9.5, 14.29], [-3.81, 7.61, 16.23], [-1.74, 9.4, 18.13], [-4.08, 7.74, 19.97], [-5.69, 5.69, 6.53], [-3.79, 11.39, 8.37], [-5.69, 5.7, 10.36], [0.0, 0.0, 12.39], [-5.7, 5.7, 14.29], [-3.79, 11.38, 16.23], [-5.7, 5.7, 18.12], [-3.52, 11.24, 19.97], [1.91, 5.69, 6.53], [0.01, 3.79, 8.37], [1.91, 5.7, 10.36], [0.0, 3.8, 12.39], [1.9, 5.7, 14.29], [-0.02, 3.79, 16.23], [1.73, 5.8, 18.13], [-0.16, 3.51, 19.97], [-1.89, 1.89, 6.53], [0.01, 7.59, 8.37], [-1.89, 1.9, 10.36], [0.0, 7.6, 12.39], [-1.9, 1.9, 14.29], [-0.0, 7.6, 16.08], [-2.0, 1.73, 18.13], [-0.0, 7.6, 20.15], [-1.91, 8.52, 33.36], [-3.81, 9.47, 33.47], [-3.81, 9.47, 31.26], [-1.91, 8.52, 31.28], [-1.91, 8.52, 29.1], [-3.81, 9.47, 29.11], [-3.81, 9.47, 26.94], [-1.92, 8.52, 26.92], [-1.92, 8.52, 24.82], [-3.81, 9.47, 24.72], [-3.81, 9.47, 22.69], [-1.91, 8.48, 22.42], [-3.81, 4.72, 33.36], [-5.71, 5.67, 33.47], [-5.71, 5.67, 31.26], [-3.81, 4.72, 31.28], [-3.81, 4.72, 29.1], [-5.71, 5.67, 29.11], [-5.71, 5.67, 26.93], [-3.82, 4.72, 26.91], [-3.82, 4.72, 24.77], [-5.71, 5.67, 24.68], [-5.71, 5.67, 22.57], [-3.8, 4.71, 22.4], [-0.96, 5.67, 33.36], [-2.86, 6.62, 33.47], [-2.86, 6.62, 31.26], [-0.96, 5.67, 31.28], [-0.96, 5.67, 29.1], [-2.86, 6.62, 29.11], [-2.87, 6.62, 26.94], [-0.96, 5.67, 26.92], [-0.96, 5.66, 24.82], [-2.86, 6.61, 24.71], [-2.82, 6.6, 22.65], [-0.92, 5.67, 22.42], [1.89, 6.62, 33.36], [-0.01, 7.57, 33.47], [-0.01, 7.57, 31.26], [1.89, 6.62, 31.28], [1.89, 6.62, 29.1], [-0.01, 7.57, 29.11], [-0.01, 7.57, 26.96], [1.89, 6.62, 26.92], [1.9, 6.62, 24.82], [-0.01, 7.57, 24.8], [-0.01, 7.57, 22.82], [1.89, 6.67, 22.42], [-2.86, 1.87, 33.36], [-4.76, 2.82, 33.47], [-4.76, 2.82, 31.26], [-2.86, 1.87, 31.28], [-2.86, 1.87, 29.1], [-4.76, 2.82, 29.11], [-4.77, 2.83, 26.94], [-2.86, 1.88, 26.92], [-2.86, 1.88, 24.82], [-4.77, 2.82, 24.71], [-4.79, 2.78, 22.65], [-2.9, 1.87, 22.42], [-0.01, 2.82, 33.36], [-1.91, 3.77, 33.47], [-1.91, 3.77, 31.26], [-0.01, 2.82, 31.28], [-0.01, 2.82, 29.1], [-1.91, 3.77, 29.11], [-1.91, 3.77, 26.94], [-0.01, 2.82, 26.91], [-0.0, 2.82, 24.78], [-1.91, 3.77, 24.72], [-1.91, 3.77, 22.69], [-0.02, 2.84, 22.4], [-4.76, 7.57, 33.36], [0.94, 4.72, 33.47], [0.94, 4.72, 31.26], [-4.76, 7.57, 31.28], [-4.76, 7.57, 29.1], [0.94, 4.72, 29.11], [0.94, 4.72, 26.94], [-4.76, 7.57, 26.91], [-4.76, 7.56, 24.78], [0.95, 4.73, 24.71], [0.96, 4.76, 22.65], [-4.75, 7.59, 22.4], [-6.66, 3.77, 33.36], [-0.96, 0.92, 33.47], [-0.96, 0.92, 31.26], [-6.66, 3.77, 31.28], [-6.66, 3.77, 29.1], [-0.96, 0.92, 29.11], [-0.96, 0.93, 26.94], [-6.66, 3.78, 26.91], [-6.66, 3.78, 24.77], [-0.97, 0.93, 24.71], [-1.0, 0.95, 22.65], [-6.68, 3.76, 22.4]], "largest_force_eV_per_A": 0.016}, "run_times": ["structure search with the learned potential PET-MAD and D3 (136 atoms): 188 s on 16 vCPUs (AMD EPYC).", "r²SCAN+rVV10 relaxation of a slab in our DFT code, 2 runs (96 to 136 atoms): 50 to 399 s each on 16 vCPUs (AMD EPYC, Intel Xeon).", "r²SCAN+rVV10 single point of a slab in our DFT code, 2 runs (96 to 136 atoms): 59 to 304 s each on 16 vCPUs (AMD EPYC).", "r²SCAN+rVV10 relaxation of a slab in our DFT code, 3 runs (40 to 136 atoms): 184 to 1,006 s each on 16 vCPUs (AMD EPYC).", "r²SCAN+rVV10 single point of a slab in our DFT code, 3 runs (40 to 136 atoms): 136 to 2,467 s each on 16 vCPUs (AMD EPYC, Intel Xeon)."]}